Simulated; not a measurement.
{"formula": "Rb3NaMg2Br8", "space_group": "P-3m1", "property": "relaxed structure and formation energy", "method": {"name": "r²SCAN+rVV10", "program": "dft"}, "notes": ["A learned potential took the relaxation's first steps, and DFT finished it. No distortion of lower symmetry was looked for, except any that an order of spins or orbitals brings, so the crystal may be unstable against one.", "The hull is built from a list of measured and predicted phases of these elements, in the same method. Most of those were relaxed by a learned potential and then loosely by DFT, which in a few left the potential's cell as it was.", "A label such as Rb1 counts that element's sites, in the structure's order.", "The formation energy is relative to bcc Rb, bcc Na, hcp Mg and solid Br₂.", "Our list of phases has no other structure of this formula, so none was compared.", "The gap of a halide in r²SCAN+rVV10 is typically 25 to 35% too narrow, by our tests."], "values": {"formation_energy_eV_per_atom": -1.808, "energy_above_hull_meV_per_atom": 55, "cohesive_energy_eV_per_atom": 3.17, "band_gap_eV": 4.74, "gap_is_direct": true, "least_direct_gap_eV": 4.74, "density_g_per_cm3": 3.31, "volume_Å3_per_atom": 34.7, "magnetic_order": "none", "dimensions_of_bonding": 3, "is_polar": false, "nearest_neighbours_Å": {"Mg–Br": 2.42, "Na–Br": 2.84, "Rb–Br": 3.25}, "neighbours": {"Rb1": "6 Br at 3.69 Å", "Rb2": "10 Br (1 at 3.25, 3 at 3.63 and 6 at 3.90 Å)", "Na": "6 Br at 2.84 Å [NaBr₆ octahedron, angles 83 to 97°]", "Mg": "4 Br (1 at 2.42 and 3 at 2.48 Å) [MgBr₄ tetrahedron, angles 102 to 116°]", "Br1": "1 Mg at 2.42 Å and 1 Rb at 3.25 Å", "Br2": "1 Mg at 2.48 Å, 1 Na at 2.84 Å and 4 Rb (1 at 3.63, 1 at 3.69 and 2 at 3.90 Å)"}, "shortest_distances_of_other_pairs_Å": {"Rb–Mg": 3.96}, "lowest_mixture_of_other_formulas": [{"formula": "RbMgBr3", "space_group": "P6_3/mmc", "share_of_atoms": 0.595, "formation_energy_eV_per_atom": -1.848, "structure_is_by_analogy": true}, {"formula": "Rb4MgBr6", "space_group": "R-3c", "share_of_atoms": 0.262, "formation_energy_eV_per_atom": -1.931, "structure_is_from": "Alexandria"}, {"formula": "NaBr", "space_group": "Fm-3m", "share_of_atoms": 0.143, "formation_energy_eV_per_atom": -1.8, "structure_is_from": "the Materials Project"}], "energy_above_that_mixture_meV_per_atom": 55}, "structure": {"cell": {"a": 7.632, "c": 9.63}, "sites": [["Rb", "1a", 0, 0, 0], ["Rb", "2d", "1/3", "2/3", 0.3923], ["Na", "1b", 0, 0, 0.5], ["Mg", "2d", "1/3", "2/3", 0.8035], ["Br", "2d", "1/3", "2/3", 0.055], ["Br", "6i", 0.1645, 0.8355, 0.6899]], "relaxed_in": "r²SCAN+rVV10", "before_relaxation": {"source": "a calculated one from the Alexandria database", "space_group": "P-3m1", "cell": {"a": 7.916, "c": 9.835}, "sites": [["Rb", "1a", 0, 0, 0], ["Rb", "2d", "1/3", "2/3", 0.3818], ["Na", "1b", 0, 0, 0.5], ["Mg", "2d", "1/3", "2/3", 0.7931], ["Br", "2d", "1/3", "2/3", 0.0427], ["Br", "6i", 0.1664, 0.8336, 0.6876]]}}, "notes_on_the_results": {"notes": ["Through its 6 Br, Na shares corners with 6 Mg. Through its 4 Br, Mg shares corners with 3 Na. That count leaves out Rb.", "No moments survive from a start with parallel spins.", "The band gap is direct, at Γ."], "on_the_method": {"known_error": "On compounds with a large volume per atom in our tests, it missed measured formation enthalpies by 0.06 eV per atom and volumes by 1.7% on average. Its competing phases and elements may have used any of our builds. Put on one zero, their energies agreed within 0.13 meV per atom in nine of ten, but about one magnetic run in fifty ended in another state."}}, "run_times": {"relaxation_and_ground_state": ["The learned potential PET-MAD, first guess at the structure, which DFT may not use (14 atoms): 12 s on 4 vCPUs (AMD EPYC).", "r²SCAN+rVV10 single point, 2 runs (14 atoms): 15 s (100 k-points) and 19 s (18 k-points, spin-polarised) on 4 vCPUs (Intel Xeon).", "r²SCAN+rVV10 relaxation (14 atoms, 18 k-points, 5 steps): 25 s on 4 vCPUs (Intel Xeon).", "r²SCAN+rVV10 single point with band energies (14 atoms, 18 k-points, bands at 24 k-points): 14 s on 16 vCPUs (Intel Xeon).", "r²SCAN+rVV10 single point with band energies (14 atoms, 18 k-points, bands at 4 k-points): 11 s on 4 vCPUs (Intel Xeon).", "Together these used 9.2 vCPU-minutes."]}}